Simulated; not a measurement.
{"material": "amorphous Lu₅₀Ta₅₀ oxide", "nominal_atomic_percent": {"Lu": 16.67, "O": 66.67, "Ta": 16.67}, "how_its_cells_were_made": "The learned potential PET-MAD-S 1.6 cooled 6 melts of about 102 atoms (starting temperature 4200 to 4500 K) at 93 to 99 K/ps, with its pressure corrected to DFT's, to 45% of their starting temperature, and then to 300 K in a few ps. VASP, in r²SCAN+rVV10 without spin, then relaxed each glass's atoms and volume at 0 K. Springs kept the hot anions from pairing. So fast a quench leaves more disorder than a real glass has, and the composition may really crystallise or unmix.", "cell": "Number 5 of 6. One cell's values scatter about the glass's.", "atoms_in_the_cell": {"Lu": 17, "O": 68, "Ta": 17}, "structure": {"method": "A learned potential's quench, last relaxed in r²SCAN+rVV10 by our DFT code.", "cubic_cell_side_angstrom": 11.069, "positions_angstrom": {"Lu": [[8.12, 6.4, 5.4], [10.43, 8.82, 4.58], [1.19, 10.06, 7.45], [8.46, 2.94, 6.87], [7.65, 3.27, 3.76], [8.78, 9.66, 7.55], [10.92, 4.78, 5.1], [3.4, 10.34, 5.07], [8.09, 3.24, 0.19], [2.02, 6.71, 0.01], [1.13, 9.83, 1.65], [2.71, 4.62, 8.04], [5.53, 5.82, 10.37], [10.83, 2.42, 9.11], [5.57, 4.47, 6.38], [5.94, 0.84, 6.75], [7.11, 8.92, 1.6]], "O": [[4.71, 6.7, 2.9], [9.98, 6.6, 4.22], [6.64, 2.62, 5.58], [3.74, 5.25, 0.59], [0.66, 8.5, 10.88], [7.49, 7.45, 3.37], [4.28, 1.2, 5.25], [4.19, 6.2, 6.86], [8.34, 5.16, 2.21], [0.82, 8.02, 6.08], [6.45, 6.79, 0.94], [2.48, 7.91, 1.7], [9.32, 9.95, 9.77], [5.31, 8.47, 8.34], [6.64, 2.66, 8.09], [7.64, 10.88, 5.86], [2.09, 3.51, 1.26], [10.31, 3.52, 11.05], [0.25, 5.85, 1.0], [9.05, 1.57, 10.02], [5.77, 3.81, 0.04], [7.69, 5.17, 10.08], [6.58, 1.57, 10.55], [10.91, 8.65, 8.32], [10.92, 8.16, 2.56], [0.9, 2.78, 4.86], [6.53, 5.18, 4.56], [1.84, 0.53, 0.43], [5.77, 9.49, 3.35], [3.48, 3.61, 6.18], [9.25, 1.61, 4.39], [4.24, 1.45, 8.54], [10.49, 10.47, 6.27], [4.75, 4.39, 8.77], [4.01, 7.41, 10.3], [8.64, 8.5, 5.72], [8.41, 7.7, 8.76], [10.32, 1.88, 6.96], [10.99, 10.83, 3.73], [7.86, 10.89, 1.12], [3.78, 8.22, 4.71], [10.85, 1.94, 2.25], [8.45, 9.98, 3.44], [1.88, 6.44, 8.85], [10.85, 4.66, 3.0], [1.9, 2.96, 9.29], [1.09, 0.55, 8.86], [3.94, 2.22, 11.04], [4.87, 9.08, 1.08], [8.25, 2.15, 2.01], [7.36, 5.32, 7.26], [9.85, 6.22, 6.88], [10.45, 6.41, 9.42], [5.37, 9.96, 5.93], [8.95, 4.19, 5.25], [2.85, 10.09, 3.04], [5.72, 4.05, 2.44], [1.19, 5.24, 6.69], [1.79, 0.62, 5.67], [3.47, 2.97, 3.26], [9.54, 4.01, 8.39], [9.1, 7.64, 0.74], [6.31, 7.72, 5.76], [3.54, 10.39, 9.81], [3.09, 9.28, 6.99], [6.66, 9.48, 10.47], [7.26, 11.02, 8.39], [10.33, 10.7, 1.19]], "Ta": [[5.36, 2.64, 9.48], [9.32, 0.48, 2.44], [10.02, 6.49, 2.22], [7.02, 9.39, 4.84], [10.01, 8.2, 10.2], [0.47, 6.86, 7.54], [6.41, 5.95, 2.66], [7.83, 0.1, 10.24], [2.58, 1.08, 9.96], [4.82, 9.08, 10.1], [4.56, 8.01, 6.58], [8.68, 5.76, 8.62], [3.96, 8.49, 2.7], [0.28, 3.55, 1.54], [4.09, 3.6, 1.36], [2.87, 2.4, 4.92], [10.86, 1.08, 5.24]]}}, "density": {"method": "The volume that VASP's r²SCAN+rVV10 gave after the learned potential's quench.", "known_error": "It was 4% from the measured density (root mean square) in 45 oxide glasses and dense films.", "g_per_cm3": 8.74}, "thermal_conductivity": {"method": "Calculated by the harmonic theory of Allen and Feldman, in r²SCAN+rVV10 without spin, by our plane-wave PAW DFT code. That relaxed the cell's atoms again at its volume, to 0.003 eV/Å, and found its force constants by perturbation theory, at 500 eV and Γ. They were interpolated to 4×4×4 wavevectors, with the long-ranged forces of the Born charges. A mode's diffusivity sums its couplings to the others by the heat flux, and we gave that sum's delta function a Gaussian's standard deviation of 1 meV, which is four spacings of the lower half of the modes. The modes have Bose–Einstein statistics, and the structure is frozen at every temperature. Anharmonicity, the long free paths of sound waves, any electrons' heat and a film's interfaces are left out.", "known_error": "It usually reads low, and it failed its check on films. For about 55 bulk oxide glasses at room temperature, it gave a median 0.8 of the measured value, and 0.65 to 1.1 for eight in ten. About a quarter of those were measured as diffusivities, which we multiplied by our own heat capacities. For 19 oxide and nitride films the median was 0.8 too, but that range was 0.5 to 1.6, and it predicted the changes between one laboratory's films no better than assuming none. In–Zn and In–Ga–Zn oxides read 0.45 to 0.75, and no oxide of Hf or Zr could be checked. Other temperatures are nearly unchecked, and the cold values can be much lower still, as Si₃N₄'s was at 100 K.", "at_300_k_w_per_m_k": 0.735, "along_x_y_and_z_at_300_k_w_per_m_k": [0.727, 0.743, 0.737], "by_temperature_w_per_m_k": {"100 K": 0.381, "150 K": 0.513, "200 K": 0.612, "250 K": 0.684, "300 K": 0.735, "400 K": 0.8, "500 K": 0.837, "600 K": 0.859}}, "dielectric_response": {"method": "Perturbation theory in r²SCAN+rVV10 by our DFT code, on a shifted 2×2×2 mesh, with the ions' part from the harmonic modes at Γ. One soft mode can dominate that part in a cell.", "known_error": "These weren't themselves checked against measurements. In 356 oxide cells both constants were a median 2% above those of a method in VASP, whose static constant erred by about 25% against measured oxides. That one was 1.6 to 1.8 times too high for five of nine films with much La or Zr, and only 0.4 to 0.6 of the four highest measured constants, those of Nb₂O₅, SrTa₂O₆, LaLuO₃ and a bismuth borate.", "electronic_dielectric_constant": 4.22, "static_dielectric_constant": 19.6, "mean_born_charges_e": {"Lu": 3.88, "O": -2.44, "Ta": 5.87}}, "run_times": ["r²SCAN+rVV10 relaxation, perturbation theory with a field and Allen–Feldman sums in our DFT code (102 atoms): 775 s on 16 vCPUs (AMD EPYC)."]}